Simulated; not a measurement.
{"fragment": "CCHCC", "formula": "C4H", "face": "PtSi(011)", "about": "Part of a network of reactions for the thermal atomic layer deposition of PtSi on itself. The slab was cut from the crystal at rev-vdW-DF2's lattice (a = 5.657, b = 3.626, c = 5.967 Å), and is 8.2 Å thick, with its lowest 50% of atoms held and Si outermost. In rev-vdW-DF2 it had the lowest surface energy of 37 endings of 9 low-index faces that aren't polar, each in its smallest cell, at chemical potentials midway between those of the film's equilibria with its two neighbouring solids. In rev-vdW-DF2's tests of this slab with Cl, CO and an adatom, a finer k-mesh than the energies' moved an energy of adsorption by up to 0.02 eV (1.4%), and more held layers by 0.11 eV (9.7%), where the percentages are of those energies' mean size.", "method": "Plane-wave PAW DFT. rev-vdW-DF2 made the structures and vibrations, from starts that learned potentials proposed, and r²SCAN+rVV10, optB88-vdW and RPBE are single points on those structures. optB88-vdW is close kin to rev-vdW-DF2, so their agreement shows little, and RPBE has no dispersion, so it binds large fragments too weakly. A star marks what is adsorbed. Each fragment is alone in its cell on a clean face, where a film that grows is crowded and rough. Energies are electronic, with no zero-point energy unless they say so. The slab is Pt48Si48, with its lowest 48 atoms held, in a cell of 1.58 nm² by 25 Å, with a dipole correction. Its k-mesh is 2×2 shifted for structures and 2×2 shifted for energies, which are extrapolated from a Gaussian smearing of 0.2 eV. Each energy had a search for lower electronic states. rev-vdW-DF2's also tested for a magnet, and the other methods have spin only where it found one. Free molecules and solids were relaxed in rev-vdW-DF2 too, in cells and meshes of their own, and each method has one cutoff for them and the slab. Atoms count as bonded within 1.22 times the sum of their covalent radii plus 0.1 Å, and hollows of different stacking aren't told apart. Wavenumbers are with the slab held still, so by the reduced mass the stretch of a bond to one of its atoms is too low, by up to about half where that atom is much the lighter.", "search": "The learned potential PET-MAD relaxed 112 starts, which were made by docking it at random sites. It then tried 64 changes to the lowest. Another learned potential relaxed 144 more starts. DFT relaxed 4 of the proposed structures.", "known_errors": ["Against 9 binding energies of H, O and small molecules on Ru, Rh and Ir, derived from measurements, the mean absolute error was 0.33 eV (29% of the mean size) in rev-vdW-DF2, 0.49 (43%) in r²SCAN+rVV10, 0.33 (29%) in optB88-vdW and 0.29 (25%) in RPBE. In rev-vdW-DF2, all of them were too strong. RPBE's error is mostly that of NH₃ and two alkanes, which it binds too weakly or not at all. In rev-vdW-DF2, 7 differences between them of over 0.2 eV (0.61 on average) were 25% off, and 100% had the right sign. So rev-vdW-DF2 missed our pass mark (0.2 eV and 25%, with differences under 50% off and 85% right in sign). Trends between faces are barely tested. No measured case had a halogen, a precursor or a large ligand, or was on Mo or a compound.", "A random 75 early fragments were searched again, about three times as hard and from another seed. In rev-vdW-DF2 that found a state over 0.1 eV lower (3% of a mean formation energy) in 6 of them, by at most 0.8 eV. The larger ones among them had had about 50 to 65 starts on PET-MAD, where later ones have 112."], "first_starts_that_became_something_else_on_PET-MAD": {"CHCCC*": 7, "cyclo[C(C)CCH]*": 3}, "formation_energy_eV": {"reaction": "4 CH4(g) → CCHCC* + 7.5 H2(g)", "rev-vdW-DF2": 7.1, "r²SCAN+rVV10": 7.65, "optB88-vdW": 6.98, "RPBE": 8.11, "range": "1.13 eV, 15% of their mean size (0.67 eV without RPBE)", "signs": "agree"}, "in_rev-vdW-DF2": {"bonded": "C to 1 Si; C to 1 Pt and 1 Si", "bonds_to_the_slab_Å": {"C1–Si(s)": [1.82], "C5–Si(s)": [1.82], "C5–Pt(s)": [2.15]}, "own_bonds_Å": {"C1–C2": 1.24, "C2–C3": 1.41, "C3–H4": 1.1, "C3–C5": 1.35}, "bader_charge_e": -1.62, "bader_charges_e": {"C1": -0.62, "C2": -0.29, "C3": 0.09, "H4": 0.08, "C5": -0.87}, "work_function_eV": {"clean": 5.07, "with_it": 4.9}, "d_band_centre_of_the_bonded_atoms_when_clean_eV": -3.28, "largest_move_of_a_slab_atom_Å": 0.14, "poses_and_their_eV_above_it_on_the_structures_mesh": [["C to 1 Si; C to 1 Pt and 1 Si", 0.0], ["C to 1 Si; C to 1 Pt and 1 Si", 0.14], ["C to 1 Si; C to 2 Pt and 1 Si", 0.14], ["C to 1 Si; C to 2 Si", 0.24]], "structure_Å": "C1 0.00 0.00 1.37; C2 0.46 -1.08 1.76; C3 0.89 -2.41 1.91; H4 0.71 -2.94 2.86; C5 1.43 -3.08 0.86; Si(s) -0.60 0.94 -0.06; Pt(s) 1.91 -2.27 -1.08; Si(s) 1.80 -4.64 0.02"}, "run_times": ["a search for a fragment's poses with the learned potential PET-MAD (101 atoms): 491 s on 16 vCPUs (AMD EPYC).", "relaxations with a learned potential, and not DFT (101 atoms): 10 s on one shared H100.", "rev-vdW-DF2 relaxation of a slab, 5 runs (96 to 101 atoms): 43 to 559 s each on 16 vCPUs (AMD EPYC, Intel Xeon).", "rev-vdW-DF2 single point on a slab, with a search for lower electronic states, 3 runs (96 to 101 atoms): 25 to 320 s each on 16 vCPUs (AMD EPYC).", "r²SCAN+rVV10 single point on a slab, with a search for lower electronic states, 2 runs (96 to 101 atoms): 137 to 252 s each on 16 vCPUs (AMD EPYC, Intel Xeon).", "optB88-vdW single point on a slab, with a search for lower electronic states, 2 runs (96 to 101 atoms): 42 to 73 s each on 16 vCPUs (AMD EPYC, Intel Xeon).", "RPBE single point on a slab, with a search for lower electronic states, 2 runs (96 to 101 atoms): 25 to 30 s each on 16 vCPUs (AMD EPYC).", "rev-vdW-DF2 force constants of an adsorbate by finite differences in the DFT code (101 atoms): 1,599 s on 16 vCPUs (Intel Xeon)."]}